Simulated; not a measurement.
{"formula": "BaRh2SnGe", "space_group": "I4mm", "property": "plasma frequency and Fermi velocity", "method": {"name": "r²SCAN", "program": "The DFT code and BoltzTraP2 26.3.1", "known_error": "In our tests on 28 metals, its plasma frequencies missed the measured ones by 13% in the median and were mostly too high, most of all in the magnets Fe and FeSn, at 1.7 and 2.6 times the measured."}, "notes": ["BoltzTraP2 interpolated the bands from 180 irreducible k-points. The sums over the Fermi surface are at 300 K, without spin–orbit coupling. The plasma frequency is Drude's, unscreened. All electrons are taken to have one mean free path λ, which isn't calculated. Correlations that make electrons heavier are left out."], "values": {"plasma_frequency_eV": 3.17, "rms_fermi_velocity_1e5_m_per_s": 5.92, "resistivity_times_mean_free_path_1e-16_ohm_m2": 30.5, "lowest_plasma_frequency_eV": 2.71, "highest_plasma_frequency_eV": 3.93, "resistivity_times_mean_free_path_along_best_axis_1e-16_ohm_m2": 24.1, "resistivity_times_mean_free_path_along_worst_axis_1e-16_ohm_m2": 35.2}, "structure": {"cell": {"a": 4.306, "c": 12.368}, "sites": [["Ba", "2a", 0, 0, 0], ["Rh", "4b", 0, 0.5, 0.2309], ["Sn", "2a", 0, 0, 0.3499], ["Ge", "2a", 0, 0, 0.6402]], "relaxed_in": "r²SCAN", "starting_structure": "a calculated one from the Open Quantum Materials Database"}, "ground_state": {"method": "r²SCAN", "program": "dft", "energy_above_hull_meV_per_atom": 6, "magnetic_order": "none"}, "notes_on_the_results": {"notes": ["The plasma frequency is 2.71 eV in the ab plane and 3.93 along c, with a root mean square of 3.17. On their own k-mesh, these sums have 0.25 states per eV and atom at the Fermi level.", "The resistivity times λ is 35.2 × 10⁻¹⁶ Ω m² in the ab plane and 24.1 along c, with a harmonic mean of 30.5."]}, "run_times": {"this_property": ["r²SCAN single point with band energies, 3 runs (5 atoms, 400 k-points): from 23 s (bands at 87 k-points) to 50 s (bands at 320 k-points) on 4 vCPUs (AMD EPYC), summing to 1.8 min.", "BoltzTraP2, band interpolation and Boltzmann transport, 2 runs (5 atoms, 5 bands): 6 s (87 irreducible k-points) and 6 s (180 irreducible k-points) on 4 vCPUs (AMD EPYC).", "Together these used 7.9 vCPU-minutes."]}}